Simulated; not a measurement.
{"formula": "Ho", "space_group": "P6_3/mmc", "property": "the elastic constants, and the bulk, shear and Young's moduli", "method": {"name": "small strains, starting from the crystal as relaxed in rev-vdW-DF2", "program": "VASP 6.6.1", "run_in": "rev-vdW-DF2", "as_run": ["VASP strained the relaxed crystal, in rev-vdW-DF2."], "in_general": "The cell is strained slightly along each independent direction, its atoms are relaxed, and the elastic constants are read from the stresses, in the ground state's own method and magnetic order. The moduli are Hill's means for a dense polycrystal at 0 K. They say how a perfect crystal gives at first, and nothing of when it yields or breaks. Our DFT code, VASP or ABINIT gives the forces and stresses, and our own scripts fit the constants to them. Outside our DFT code they also relax the atoms, and they correct VASP's stress for its cutoff.", "caveats": ["Our PAW files hold the 4f electrons of Ho in the core, as those of a trivalent ion, so its 4f moments and levels are left out unless a method treats that shell by name."]}, "notes": ["VASP strained the relaxed crystal, in rev-vdW-DF2."], "values": {"bulk_modulus_in_GPa": 44, "shear_modulus_in_GPa": 27, "Young's_modulus_in_GPa": 67}, "structure": {"cell": {"a": 3.548, "c": 5.52}, "sites": [["Ho", "2c", "1/3", "2/3", 0.25]], "relaxed_in": "rev-vdW-DF2", "starting_structure": "a measured one from the Crystallography Open Database"}, "notes_on_the_results": {"notes": ["Elastic constants in GPa (atoms relaxed under strains of about 2%, x along a and y in the plane of a and b): C₁₁ = 75.7, C₁₂ = 21.9, C₁₃ = 27.9, C₃₃ = 90.9, C₄₄ = 27.0.", "A polycrystal, by Hill's mean: bulk modulus 43.9 GPa, shear modulus 27.1 GPa, Young's modulus 67.5 GPa, Poisson's ratio 0.24."]}, "run_times": {"this_calculation": ["The learned potential PET-OMat, finite-difference Hessian to precondition DFT's relaxation, 4 runs (2 atoms): 1 to 7 s each on 4 vCPUs (AMD EPYC), summing to 16 s.", "VASP, rev-vdW-DF2 relaxation in a fixed cell for the elastic constants, 4 runs (2 atoms, 7,935 k-points): from 70 s (1 step) to 6.2 min (3 steps) on 16 vCPUs, summing to 12 min.", "Together these used 3.3 vCPU-hours."]}}